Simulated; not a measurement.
{"formula": "Ba5Si3F", "space_group": "I4/mcm", "property": "relaxed structure and formation energy", "method": {"name": "r²SCAN", "program": "dft", "known_error": "On alloys and other crystals with few anions or none in our tests, it missed measured formation enthalpies by 0.05 eV per atom and volumes by 1.5% on average. Its competing phases and elements may have used any of our builds. Put on one zero, their energies agreed within 0.13 meV per atom in nine of ten, but about one magnetic run in fifty ended in another state."}, "notes": ["A learned potential took the relaxation's first steps, and DFT finished it. No distortion of lower symmetry was looked for, except any that an order of spins or orbitals brings, so the crystal may be unstable against one.", "The hull is built from a list of measured and predicted phases of these elements, in the same method. Most of those were relaxed by a learned potential and then loosely by DFT, which in a few left the potential's cell as it was.", "The states at the Fermi level are averaged over about 0.1 eV.", "A label such as Ba1 counts that element's sites, in the structure's order.", "The formation energy is relative to bcc Ba, diamond Si and F₂ molecules.", "Our list of phases has no other structure of this formula, so none was compared."], "structure": {"cell": {"a": 8.478, "c": 16.565}, "sites": [["Ba", "4c", 0, 0, 0], ["Ba", "16l", 0.1719, 0.6719, 0.1498], ["Si", "4a", 0, 0, 0.25], ["Si", "8h", 0.4004, 0.9004, 0], ["F", "4b", 0, 0.5, 0.25]], "relaxed_in": "r²SCAN", "before_relaxation": {"source": "a guess, made by putting other elements into a known structure and scaling its cell", "space_group": "I4/mcm", "cell": {"a": 8.483, "c": 16.577}, "sites": [["Ba", "4c", 0, 0, 0], ["Ba", "16l", 0.1707, 0.6707, 0.1492], ["Si", "4a", 0, 0, 0.25], ["Si", "8h", 0.3943, 0.8943, 0], ["F", "4b", 0, 0.5, 0.25]]}}, "values": {"formation_energy_eV_per_atom": -1.082, "energy_above_hull_meV_per_atom": 19, "cohesive_energy_eV_per_atom": 3.87, "band_gap_eV": 0.0, "states_at_fermi_level_per_eV_per_atom": 0.63, "unenhanced_sommerfeld_coefficient_mJ_per_K2_per_mol_of_atoms": 1.47, "density_g_per_cm3": 4.41, "volume_Å3_per_atom": 33.07, "magnetic_order": "none", "dimensions_of_bonding": 3, "is_polar": false, "nearest_neighbours_Å": {"Si–Si": 2.39, "Ba–F": 2.65, "Ba–Si": 3.44}, "neighbours": {"Ba1": "6 Si (4 at 3.50 and 2 at 4.14 Å) and 8 Ba at 4.00 Å", "Ba2": "1 F at 2.65 Å, 5 Si (2 at 3.44, 2 at 3.55 and 1 at 3.70 Å) and 4 Ba (1 at 3.81, 2 at 4.00 and 1 at 4.12 Å)", "Si1": "10 Ba (8 at 3.55 and 2 at 4.14 Å)", "Si2": "1 Si at 2.39 Å and 8 Ba (4 at 3.44, 2 at 3.50 and 2 at 3.70 Å)", "F": "4 Ba at 2.65 Å [FBa₄ tetrahedron, angles 102 to 113°]"}, "lowest_mixture_of_other_formulas": [{"formula": "Ba3Si2", "space_group": "P4_32_12", "share_of_atoms": 0.833, "formation_energy_eV_per_atom": -0.484, "structure_is_by_analogy": true}, {"formula": "BaF2", "space_group": "Fm-3m", "share_of_atoms": 0.167, "formation_energy_eV_per_atom": -4.183, "structure_is_from": "the Materials Project"}], "energy_above_that_mixture_meV_per_atom": 19}, "notes_on_the_results": {"notes": ["No lower state came from starting with parallel or opposed spins. The relaxation ended with a net 0.28 μB in its cell of 18 atoms, which counts as only a trace, so the final run had no spin."]}, "run_times": {"relaxation_and_ground_state": ["The learned potential PET-MAD, first guess at the structure, which DFT may not use (18 atoms): 11 s on 4 vCPUs (AMD EPYC).", "r²SCAN single point, 3 runs (18 atoms): from 13 s (75 k-points, light settings) to 21 s (16 k-points, spin-polarised) on 4 vCPUs (AMD EPYC), summing to 47 s.", "r²SCAN single point, 8 runs: from 9 s (18 atoms, 147 k-points) to 21 s (18 atoms, 75 k-points, spin-polarised, light settings) on 16 vCPUs (AMD EPYC), summing to 2.0 min.", "r²SCAN relaxation, 2 runs (18 atoms, 75 k-points, spin-polarised, 5 steps): 48 to 49 s each on 16 vCPUs (AMD EPYC).", "r²SCAN single point with band energies (18 atoms, 75 k-points, bands at 61 k-points): 18 s on 16 vCPUs (AMD EPYC).", "Together these used 67 vCPU-minutes."]}}